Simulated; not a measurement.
{"formula": "Y6NiRu5", "space_group": "Cmmm", "property": "magnetic ground state among collinear orders", "method": {"name": "r²SCAN", "program": "dft", "known_error": "On metals of V to Ni other than oxides and halides in our tests, it told rightly whether a magnet has a net moment or is an antiferromagnet in 82 of 96, made strong magnets' net moments 14% too large on average, and gave moments to 13 of 22 that have no magnetic order. Its competing phases and elements may have used any of our builds. Put on one zero, their energies agreed within 0.13 meV per atom in nine of ten, but about one magnetic run in fifty ended in another state."}, "notes": ["The moments are spins alone, and a site's is that within a sphere whose radius is about 0.4 of its atom's shortest bond.", "A label such as Ru1 counts that element's sites, in the structure's order.", "Plain r²SCAN's moments in the antiferromagnetic metals that we tested were about right where the measured ones are large, but 1 to 2 μB too high where those are about 2 μB or less. Plain r²SCAN also gives moments, small or large, to many metals that have no magnetic order."], "caution": "Some of these results are doubtful; see the notes after them.", "structure": {"cell": {"a": 4.795, "b": 14.355, "c": 6.791}, "sites": [["Y", "4k", 0, 0, 0.2517], ["Y", "8n", 0, 0.3326, 0.2511], ["Ni", "2b", 0.5, 0, 0], ["Ru", "2c", 0.5, 0, 0.5], ["Ru", "4i", 0, 0.1655, 0], ["Ru", "4j", 0, 0.1661, 0.5]], "relaxed_in": "r²SCAN", "starting_structure": "a calculated one from the Alexandria database"}, "values": {"magnetic_order": "antiferromagnetic", "kind_of_order_is_decided_in_this_method": false, "net_moment_μB_per_formula_unit": 0.0, "site_moments_μB": {"Ni": [0.36, -0.36], "Ru1": [0.11, -0.11]}, "list_of_orders": [{"order": "parallel spins", "energy_meV_per_magnetic_atom": 0}, {"order": "the ground state's order (spins opposed in all of the Ni–Ni pairs at 4.79 Å and half at 7.57 Å)", "energy_meV_per_magnetic_atom": 6.2}, {"order": "spins opposed in none of the Ni–Ni pairs at 4.79 Å and all at 7.57 Å", "energy_meV_per_magnetic_atom": 8.5}, {"order": "no moments", "energy_meV_per_magnetic_atom": 18.7}]}, "ground_state": {"method": "r²SCAN", "program": "dft", "energy_above_hull_meV_per_atom": 24}, "notes_on_the_results": {"notes": ["By their coarse meshes of k-points, the list's energies can be several meV off.", "The magnetic order is undecided, since the lowest states are too close to rank with confidence. The values are for one of them. Spins are opposed in all of the Ni–Ni pairs at 4.79 Å and in none at 6.79 Å. The spins form alternating (110) layers, 4.5 Å apart. DFT often gives a metal weak moments that the real one lacks, so this one's may not be real.", "This is the lowest state found from seven collinear starts. The list's distances and energies, per Ni, are from rougher runs with fewer k-points, on the structure relaxed from parallel spins. With the full k-points, and relaxed only where that promised a gain, this state lies 2.2 meV per Ni below parallel spins. Relaxing this order promised next to no gain, so its structure is the one to which the parallel start relaxed."]}}